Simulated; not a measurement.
{"formula": "HfPt", "space_group": "Cmcm", "property": "relaxed structure and ground state", "method": {"name": "BEEF-vdW", "program": "VASP 6.6.1", "in_general": "The crystal is relaxed with density functional theory in VASP, a plane-wave PAW code, using BEEF-vdW, a nonlocal van der Waals functional that was trained on molecules, solids and surfaces, with spin. DFT starts from a learned potential's guess (PET-MAD or PET-OMat) where that lies near the starting structure, and from the starting structure too where the guess goes far. A few collinear magnetic orders are tried wherever a moment survives, and the relaxation keeps the starting symmetry unless such an order lowers it. All this is at 0 K, for perfectly ordered crystals, without zero-point energy, spin–orbit coupling or a Hubbard U. VASP gives the energies, forces and stresses, and our own optimiser moves the atoms and the cell, with the stress corrected for the finite cutoff."}, "values": {"volume_Å3_per_atom": 19.06, "density_g_per_cm3": 16.28, "formation_energy_eV_per_atom": -1.069, "band_gap_eV": 0.0, "magnetic_order": "none"}, "structure": {"cell": {"a": 3.387, "b": 10.379, "c": 4.337}, "sites": [["Hf", "4c", 0, 0.1428, 0.25], ["Pt", "4c", 0, 0.4074, 0.25]], "relaxed_in": "BEEF-vdW", "starting_structure": "a calculated one from the Materials Project", "before_relaxation": {"space_group": "Cmcm", "cell": {"a": 3.37, "b": 10.32, "c": 4.263}, "sites": [["Hf", "4c", 0, 0.1423, 0.25], ["Pt", "4c", 0, 0.4069, 0.25]]}}, "notes_on_the_results": {"notes": ["Relaxed HfPt: space group Cmcm, 4 atoms in the primitive cell, 19.06 Å³ per atom, 16.28 g/cm³", "Neighbours: Hf has 7 Pt (1 at 2.75, 4 at 2.80 and 2 at 2.97 Å) and 6 Hf (2 at 3.39 and 4 at 3.54 Å). Pt has 7 Hf (1 at 2.75, 4 at 2.80 and 2 at 2.97 Å) and 2 Pt at 2.90 Å.", "Formation energy: −1.069 eV per atom, from hcp Hf (space group P6_3/mmc) and fcc Pt (space group Fm-3m, ferromagnetic in BEEF-vdW, unlike the real metal).", "Magnetism: no moments. No lower state came from starting with parallel spins.", "Band gap (BEEF-vdW): none, so it is a metal. The density of states at the Fermi level, averaged over about 0.1 eV, is 0.46 per eV per atom."]}, "run_times": {"this_calculation": ["VASP, BEEF-vdW single point, 3 runs (4 atoms, light settings): from 36 s (72 k-points, spin-polarised) to 59 s (320 k-points, spin-polarised) on 16 vCPUs, summing to 2.2 min.", "The learned potential PET-OMat, finite-difference Hessian to precondition DFT's relaxation, 2 runs (4 atoms): 11 to 13 s each on 4 vCPUs (AMD EPYC).", "VASP, BEEF-vdW relaxation, 2 runs (4 atoms): 1.8 min (240 k-points, 4 steps) and 4.2 min (1,536 k-points, 3 steps) on 16 vCPUs.", "VASP, BEEF-vdW single point with band energies (4 atoms, 576 k-points, bands at 256 k-points): 78 s on 16 vCPUs (AMD EPYC).", "Together these used 2.6 vCPU-hours."]}}